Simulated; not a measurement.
{"material": "amorphous Ti₀.₇Si₀.₃O₁.₄₅N₀.₃₆ on Si", "family": "amorphous insulators on silicon, germanium and other cubic channels", "design": {"channel": "Si", "host": "Ti", "guest": "Si", "share": 0.3, "nitrogen": 0.2}, "what": "one periodic stack of amorphous Ti₀.₇Si₀.₃O₁.₄₅N₀.₃₆ and Si(001), with two interfaces", "formula": "Ti30N18O75Si101", "method": "A stack is periodic, with two abrupt interfaces on Si(001), and has no native oxide, interlayer, hydrogen or fixed charge. The insulator has just enough extra anions to take the electrons of the faces' cut bonds. The insulator was melted and quenched between the faces by the learned potential PET-MAD, with every mass set to 25 u, under restraints that keep the channel whole, its back bonds free of anions, the anions apart and the film unpolarised. Then r²SCAN relaxed it for up to about eight steps at one k-point, with the channel's inner planes held, and lined up the two sides by the potentials at their atoms. The insulator's edges are medians over 6 cells of the glass alone, which PET-MAD quenched and r²SCAN relaxed. They are from PBE0 with 1/ε∞ of exact exchange, in one snapshot of PET-MAD's zero-point and 300 K vibrations. The channel's edges are HSE06's at r²SCAN's lattice, with the valence edge raised as spin–orbit coupling raises r²SCAN's. The code is our DFT code, but for the channel's lattice and spin–orbit shift and the glass's ε∞, which are VASP's.", "check_against_measurements": {"summary": "This method failed its check, against internal photoemission from one group on 12 channels and photoemission from seven groups on silicon. Between channels, a change in the insulator's conduction edge over the channel's valence edge was 0.68 eV off (root mean square), where 0.5 was allowed and predicting no change gives 0.70. A change of insulator was 0.69 eV off for electrons, against 0.64, and 0.87 for holes, against 0.92. Without silica, both were about twice as far off as predicting no change. Against internal photoemission, the conduction edges of insulators other than silica lay 0.5 eV too low on silicon, on average, and 0.5 eV too high on germanium. Barriers for holes were 0.7 eV too high on average, and Al₂O₃'s and HfO₂'s on silicon 0.9 to 2.3 eV too high. Nine of the alloy channels weren't compared, SiGe among them. The channel's gap, which the barrier for electrons subtracts, is unchecked, as are the density, the permittivity and the bonds.", "properties": {}}, "caveats": ["The potential feels no long-range field, and it sets where the ions near the interface end up, and so the interface's dipole. Melting eight pairs again in r²SCAN moved their mean barriers by up to 0.7 eV, and the standard errors leave that out.", "A stack has a gap if r²SCAN gives it over 0.3 eV at its one k-point. The others are averaged in, and the mean is unsound if they are the majority.", "By our own rule, a cell is partly crystallised if its cations' strongest Bragg peak is over half a perfect crystal's. Glassy ones have 0.15 to 0.4 of it, and some lie between.", "The hybrid's gaps of these glasses can miss those of real films by about 2 eV either way. Silica's is 9.9 eV against a measured 8.9 (Afanas'ev and Stesmans, 2000)."], "against_photoemission": "This very pair wasn't compared. In the check's TiO₂ on Si, the barrier for holes is 1.13 eV above one group's measured value. Nitrogen moves the valence edge, and this design may miss by another amount.", "this_stack": {"electron_barrier_ev": null, "hole_barrier_ev": null, "r2scan_gap_at_one_k_point_ev": 0.198}, "mean_of_all_stacks": {"electron_barrier_ev": null, "hole_barrier_ev": null, "percent_with_a_gap": 40.0}, "partly_crystallised": false, "strongest_bragg_peak_of_the_cations": 0.241, "mean_atom_of_the_channel_faces": {"bonds_to_insulator_anions": 1.938, "bonds_to_insulator_cations": 0.062, "bonds_along_the_face": 0.0, "share_with_under_four_bonds": 0.062}, "largest_force_left_ev_angstrom": 0.126, "quench_ps": 13.8, "structure_from_learned_potential": {"lattice_angstrom": [[10.88, 0.0, 0.0], [0.0, 10.88, 0.0], [0.0, 0.0, 31.872]], "sites_fractional": [["Si", 0.9906, 0.9706, 0.4335], ["Si", 0.2778, 0.2791, 0.4243], ["Si", 0.9862, 0.4704, 0.4295], ["Si", 0.281, 0.771, 0.4318], ["Si", 0.485, 0.9809, 0.4315], ["Si", 0.7697, 0.276, 0.4251], ["Si", 0.4927, 0.478, 0.421], ["Si", 0.7798, 0.7659, 0.422], ["Si", 0.1259, 0.3735, 0.3836], ["Si", 0.3787, 0.1221, 0.3866], ["Si", 0.1307, 0.8715, 0.3876], ["Si", 0.3792, 0.6291, 0.3854], ["Si", 0.6322, 0.3728, 0.3789], ["Si", 0.8823, 0.1196, 0.3892], ["Si", 0.6263, 0.8761, 0.3861], ["Si", 0.8871, 0.6192, 0.3839], ["Si", 0.9999, 0.2452, 0.3427], ["Si", 0.2494, 0.0005, 0.3433], ["Si", 0.007, 0.7504, 0.3421], ["Si", 0.2503, 0.5045, 0.3423], ["Si", 0.5001, 0.2455, 0.341], ["Si", 0.7521, 0.0034, 0.3436], ["Si", 0.5028, 0.7519, 0.342], ["Si", 0.7546, 0.5047, 0.3401], ["Si", 0.125, 0.125, 0.2987], ["Si", 0.375, 0.375, 0.2987], ["Si", 0.125, 0.625, 0.2987], ["Si", 0.375, 0.875, 0.2987], ["Si", 0.625, 0.125, 0.2987], ["Si", 0.875, 0.375, 0.2987], ["Si", 0.625, 0.625, 0.2987], ["Si", 0.875, 0.875, 0.2987], ["Si", 0.0, 0.0, 0.256], ["Si", 0.25, 0.25, 0.256], ["Si", 0.0, 0.5, 0.256], ["Si", 0.25, 0.75, 0.256], ["Si", 0.5, 0.0, 0.256], ["Si", 0.75, 0.25, 0.256], ["Si", 0.5, 0.5, 0.256], ["Si", 0.75, 0.75, 0.256], ["Si", 0.125, 0.375, 0.2133], ["Si", 0.375, 0.125, 0.2133], ["Si", 0.125, 0.875, 0.2133], ["Si", 0.375, 0.625, 0.2133], ["Si", 0.625, 0.375, 0.2133], ["Si", 0.875, 0.125, 0.2133], ["Si", 0.625, 0.875, 0.2133], ["Si", 0.875, 0.625, 0.2133], ["Si", 0.0, 0.25, 0.1707], ["Si", 0.25, 0.0, 0.1707], ["Si", 0.0, 0.75, 0.1707], ["Si", 0.25, 0.5, 0.1707], ["Si", 0.5, 0.25, 0.1707], ["Si", 0.75, 0.0, 0.1707], ["Si", 0.5, 0.75, 0.1707], ["Si", 0.75, 0.5, 0.1707], ["Si", 0.125, 0.125, 0.128], ["Si", 0.375, 0.375, 0.128], ["Si", 0.125, 0.625, 0.128], ["Si", 0.375, 0.875, 0.128], ["Si", 0.625, 0.125, 0.128], ["Si", 0.875, 0.375, 0.128], ["Si", 0.625, 0.625, 0.128], ["Si", 0.875, 0.875, 0.128], ["Si", 0.9957, 0.0022, 0.0845], ["Si", 0.2515, 0.2484, 0.0855], ["Si", 0.9924, 0.5044, 0.0895], ["Si", 0.2492, 0.7584, 0.0817], ["Si", 0.4956, 0.9983, 0.0867], ["Si", 0.7477, 0.256, 0.082], ["Si", 0.4969, 0.503, 0.0815], ["Si", 0.7455, 0.7555, 0.0857], ["Si", 0.1264, 0.3937, 0.0495], ["Si", 0.3675, 0.111, 0.0425], ["Si", 0.1158, 0.8857, 0.0384], ["Si", 0.3727, 0.6333, 0.0369], ["Si", 0.6185, 0.3753, 0.0356], ["Si", 0.8741, 0.1264, 0.0394], ["Si", 0.6142, 0.8758, 0.0429], ["Si", 0.8701, 0.6233, 0.0469], ["Si", 0.0418, 0.2389, 0.0119], ["Si", 0.2151, 0.0312, 0.9926], ["Si", 0.0103, 0.7252, 0.0043], ["Si", 0.2208, 0.5222, 0.9997], ["Si", 0.5007, 0.2184, 0.9991], ["Si", 0.7145, 0.0215, 0.0013], ["Si", 0.5203, 0.737, 0.9919], ["Si", 0.7355, 0.5295, 0.998], ["N", 0.7569, 0.752, 0.8866], ["O", 0.8053, 0.2717, 0.7222], ["O", 0.4071, 0.0656, 0.7993], ["O", 0.8055, 0.5219, 0.9528], ["Ti", 0.9969, 0.6587, 0.6212], ["Si", 0.2618, 0.2848, 0.9523], ["Si", 0.318, 0.5996, 0.8132], ["Ti", 0.6431, 0.5903, 0.5075], ["O", 0.4057, 0.5936, 0.6129], ["O", 0.8108, 0.0218, 0.6], ["N", 0.8512, 0.7392, 0.6151], ["Ti", 0.5036, 0.4168, 0.6432], ["Ti", 0.8558, 0.7831, 0.5031], ["O", 0.7148, 0.4793, 0.5418], ["O", 0.2487, 0.6752, 0.7173], ["O", 0.0582, 0.5096, 0.4723], ["Ti", 0.4454, 0.9419, 0.6261], ["Ti", 0.2119, 0.8124, 0.5932], ["O", 0.6837, 0.2383, 0.4647], ["N", 0.9339, 0.7355, 0.8172], ["O", 0.9228, 0.7528, 0.9642], ["O", 0.4969, 0.6291, 0.5345], ["O", 0.6074, 0.7053, 0.6046], ["N", 0.2143, 0.3425, 0.743], ["O", 0.4054, 0.5697, 0.7738], ["Ti", 0.7132, 0.0305, 0.7824], ["O", 0.3112, 0.8965, 0.7572], ["O", 0.2302, 0.9709, 0.9455], ["N", 0.2556, 0.8055, 0.878], ["O", 0.2332, 0.7318, 0.8004], ["Si", 0.2735, 0.1859, 0.8643], ["O", 0.2563, 0.4644, 0.5323], ["N", 0.3806, 0.3513, 0.6059], ["O", 0.6158, 0.1273, 0.9862], ["O", 0.0823, 0.8208, 0.6365], ["O", 0.2101, 0.5041, 0.8231], ["O", 0.6436, 0.4737, 0.6223], ["O", 0.2336, 0.2492, 0.4725], ["O", 0.4731, 0.33, 0.7733], ["O", 0.2331, 0.7039, 0.4752], ["O", 0.199, 0.216, 0.6615], ["O", 0.2151, 0.246, 0.9055], ["Si", 0.476, 0.6892, 0.5799], ["N", 0.9866, 0.6529, 0.6827], ["N", 0.2524, 0.4318, 0.9608], ["O", 0.8122, 0.7576, 0.7323], ["O", 0.8633, 0.0905, 0.7692], ["Ti", 0.9537, 0.6999, 0.7612], ["O", 0.9103, 0.4991, 0.607], ["O", 0.998, 0.7091, 0.5143], ["N", 0.1597, 0.1815, 0.9831], ["O", 0.003, 0.6177, 0.8932], ["O", 0.8738, 0.3752, 0.4415], ["Ti", 0.7489, 0.5732, 0.5896], ["O", 0.2291, 0.1928, 0.5499], ["O", 0.1334, 0.3626, 0.5998], ["O", 0.6045, 0.0082, 0.8968], ["Ti", 0.5234, 0.0725, 0.8517], ["O", 0.7403, 0.6912, 0.466], ["N", 0.0357, 0.8813, 0.89], ["O", 0.1197, 0.6314, 0.9896], ["O", 0.3012, 0.1333, 0.7297], ["O", 0.0431, 0.1679, 0.722], ["Ti", 0.3456, 0.2303, 0.7763], ["O", 0.4787, 0.25, 0.5133], ["O", 0.9235, 0.2051, 0.6326], ["O", 0.6274, 0.6313, 0.9915], ["Ti", 0.7296, 0.8342, 0.5866], ["Si", 0.5955, 0.1682, 0.4978], ["Si", 0.8381, 0.0879, 0.6451], ["O", 0.3223, 0.8161, 0.6465], ["Si", 0.8148, 0.0664, 0.5504], ["O", 0.052, 0.5486, 0.7585], ["N", 0.7406, 0.7065, 0.5438], ["O", 0.021, 0.4004, 0.6818], ["Ti", 0.1382, 0.6128, 0.51], ["O", 0.4751, 0.9808, 0.6808], ["N", 0.5075, 0.7853, 0.9401], ["Ti", 0.9822, 0.8351, 0.684], ["Ti", 0.9899, 0.3567, 0.6294], ["N", 0.157, 0.6529, 0.5751], ["N", 0.8786, 0.8652, 0.4474], ["O", 0.5048, 0.7279, 0.704], ["O", 0.7509, 0.9364, 0.9615], ["O", 0.806, 0.9243, 0.534], ["O", 0.4634, 0.885, 0.8468], ["N", 0.2338, 0.0334, 0.8594], ["Ti", 0.4163, 0.7607, 0.8866], ["Si", 0.2136, 0.7854, 0.7499], ["O", 0.689, 0.1343, 0.5364], ["O", 0.3841, 0.3819, 0.4362], ["Ti", 0.6522, 0.7232, 0.7479], ["Si", 0.6719, 0.2171, 0.7048], ["Ti", 0.1004, 0.0676, 0.5271], ["O", 0.9758, 0.3108, 0.7834], ["O", 0.5953, 0.8923, 0.7587], ["Ti", 0.6607, 0.8699, 0.919], ["O", 0.1504, 0.933, 0.5607], ["Si", 0.1824, 0.2153, 0.7116], ["Si", 0.1798, 0.9338, 0.8981], ["O", 0.4055, 0.2367, 0.9596], ["O", 0.6877, 0.6984, 0.8034], ["Ti", 0.4787, 0.0028, 0.7357], ["O", 0.384, 0.8755, 0.4455], ["O", 0.6461, 0.1322, 0.8225], ["N", 0.0658, 0.8245, 0.7384], ["N", 0.0704, 0.0184, 0.476], ["Ti", 0.8688, 0.656, 0.9218], ["O", 0.3901, 0.8122, 0.5754], ["O", 0.4065, 0.625, 0.8534], ["O", 0.5739, 0.3255, 0.6903], ["Ti", 0.2741, 0.2202, 0.6096], ["Ti", 0.3787, 0.6769, 0.676], ["Ti", 0.4987, 0.4679, 0.7397], ["O", 0.8972, 0.9819, 0.6744], ["Si", 0.9219, 0.2138, 0.7489], ["Ti", 0.317, 0.3054, 0.5182], ["O", 0.3615, 0.0765, 0.6102], ["Ti", 0.1023, 0.5419, 0.6989], ["O", 0.5657, 0.5187, 0.4623], ["O", 0.4229, 0.5013, 0.6871], ["O", 0.7596, 0.9174, 0.8221], ["Ti", 0.2489, 0.498, 0.5958], ["Ti", 0.12, 0.4002, 0.7865], ["N", 0.6032, 0.119, 0.7389], ["O", 0.6379, 0.5496, 0.7399], ["Si", 0.7856, 0.7748, 0.8334], ["O", 0.5939, 0.9342, 0.6026], ["O", 0.5432, 0.0445, 0.4739], ["O", 0.7095, 0.1413, 0.6624], ["O", 0.1965, 0.5502, 0.649], ["O", 0.2312, 0.2572, 0.821], ["O", 0.9439, 0.1311, 0.5418], ["Ti", 0.3141, 0.9189, 0.8208], ["O", 0.4231, 0.197, 0.8684], ["Ti", 0.069, 0.7459, 0.8616]]}, "structure_after_r2scan": {"lattice_angstrom": [[10.88, 0.0, 0.0], [0.0, 10.88, 0.0], [0.0, 0.0, 31.872]], "sites_fractional": [["Si", 0.9896, 0.9694, 0.431], ["Si", 0.2758, 0.2742, 0.4245], ["Si", 0.9865, 0.4704, 0.4285], ["Si", 0.2818, 0.7728, 0.4299], ["Si", 0.4874, 0.9803, 0.4307], ["Si", 0.7697, 0.2778, 0.4235], ["Si", 0.4881, 0.4743, 0.4226], ["Si", 0.7786, 0.7637, 0.4199], ["Si", 0.1262, 0.3718, 0.3836], ["Si", 0.3805, 0.1217, 0.3865], ["Si", 0.1309, 0.8712, 0.3865], ["Si", 0.3787, 0.6263, 0.3858], ["Si", 0.6287, 0.3743, 0.3793], ["Si", 0.8807, 0.1202, 0.3888], ["Si", 0.6252, 0.8748, 0.3853], ["Si", 0.8872, 0.6181, 0.3829], ["Si", 0.9992, 0.2452, 0.3422], ["Si", 0.2505, 0.0007, 0.3427], ["Si", 0.0069, 0.7498, 0.3413], ["Si", 0.25, 0.5032, 0.3421], ["Si", 0.5, 0.2459, 0.3406], ["Si", 0.7515, 0.003, 0.343], ["Si", 0.5013, 0.7501, 0.3417], ["Si", 0.7533, 0.5036, 0.3398], ["Si", 0.125, 0.125, 0.2987], ["Si", 0.375, 0.375, 0.2987], ["Si", 0.125, 0.625, 0.2987], ["Si", 0.375, 0.875, 0.2987], ["Si", 0.625, 0.125, 0.2987], ["Si", 0.875, 0.375, 0.2987], ["Si", 0.625, 0.625, 0.2987], ["Si", 0.875, 0.875, 0.2987], ["Si", 0.0, 0.0, 0.256], ["Si", 0.25, 0.25, 0.256], ["Si", 0.0, 0.5, 0.256], ["Si", 0.25, 0.75, 0.256], ["Si", 0.5, 0.0, 0.256], ["Si", 0.75, 0.25, 0.256], ["Si", 0.5, 0.5, 0.256], ["Si", 0.75, 0.75, 0.256], ["Si", 0.125, 0.375, 0.2133], ["Si", 0.375, 0.125, 0.2133], ["Si", 0.125, 0.875, 0.2133], ["Si", 0.375, 0.625, 0.2133], ["Si", 0.625, 0.375, 0.2133], ["Si", 0.875, 0.125, 0.2133], ["Si", 0.625, 0.875, 0.2133], ["Si", 0.875, 0.625, 0.2133], ["Si", 0.0, 0.25, 0.1707], ["Si", 0.25, 0.0, 0.1707], ["Si", 0.0, 0.75, 0.1707], ["Si", 0.25, 0.5, 0.1707], ["Si", 0.5, 0.25, 0.1707], ["Si", 0.75, 0.0, 0.1707], ["Si", 0.5, 0.75, 0.1707], ["Si", 0.75, 0.5, 0.1707], ["Si", 0.125, 0.125, 0.128], ["Si", 0.375, 0.375, 0.128], ["Si", 0.125, 0.625, 0.128], ["Si", 0.375, 0.875, 0.128], ["Si", 0.625, 0.125, 0.128], ["Si", 0.875, 0.375, 0.128], ["Si", 0.625, 0.625, 0.128], ["Si", 0.875, 0.875, 0.128], ["Si", 0.9965, 0.0018, 0.0849], ["Si", 0.2512, 0.2474, 0.0856], ["Si", 0.993, 0.5037, 0.0896], ["Si", 0.25, 0.7577, 0.082], ["Si", 0.4964, 0.9973, 0.0866], ["Si", 0.7475, 0.2565, 0.0825], ["Si", 0.4977, 0.5035, 0.0815], ["Si", 0.7463, 0.7548, 0.0859], ["Si", 0.1298, 0.3959, 0.0498], ["Si", 0.369, 0.1121, 0.0428], ["Si", 0.1175, 0.886, 0.0387], ["Si", 0.3745, 0.6347, 0.0367], ["Si", 0.6193, 0.376, 0.0358], ["Si", 0.8754, 0.1278, 0.0401], ["Si", 0.6174, 0.8768, 0.0427], ["Si", 0.8713, 0.6235, 0.0471], ["Si", 0.0456, 0.2395, 0.0128], ["Si", 0.2183, 0.032, 0.9934], ["Si", 0.0125, 0.7247, 0.0049], ["Si", 0.2232, 0.5234, 0.9996], ["Si", 0.5032, 0.2186, 0.9998], ["Si", 0.7177, 0.0244, 0.0021], ["Si", 0.5247, 0.7383, 0.9922], ["Si", 0.7372, 0.5294, 0.9987], ["N", 0.7617, 0.7549, 0.8889], ["O", 0.8129, 0.274, 0.7215], ["O", 0.4134, 0.0664, 0.7993], ["O", 0.8105, 0.5181, 0.9537], ["Ti", 0.0083, 0.6661, 0.6167], ["Si", 0.2657, 0.2868, 0.953], ["Si", 0.3188, 0.6004, 0.8149], ["Ti", 0.6487, 0.5916, 0.5063], ["O", 0.4159, 0.5966, 0.6143], ["O", 0.8214, 0.0276, 0.5979], ["N", 0.8644, 0.742, 0.6071], ["Ti", 0.516, 0.4215, 0.6434], ["Ti", 0.8581, 0.7868, 0.5004], ["O", 0.736, 0.4883, 0.5399], ["O", 0.2553, 0.68, 0.7165], ["O", 0.0607, 0.508, 0.4713], ["Ti", 0.456, 0.9477, 0.6256], ["Ti", 0.2267, 0.8171, 0.5886], ["O", 0.6829, 0.2391, 0.4628], ["N", 0.9365, 0.7355, 0.8182], ["O", 0.9254, 0.7537, 0.9643], ["O", 0.5053, 0.617, 0.537], ["O", 0.6178, 0.7117, 0.6052], ["N", 0.2204, 0.3446, 0.743], ["O", 0.4035, 0.5719, 0.7748], ["Ti", 0.72, 0.0328, 0.7835], ["O", 0.3221, 0.8952, 0.7582], ["O", 0.2334, 0.9722, 0.946], ["N", 0.2608, 0.8079, 0.8786], ["O", 0.2371, 0.7329, 0.8011], ["Si", 0.2791, 0.1878, 0.865], ["O", 0.2643, 0.4634, 0.5322], ["N", 0.3884, 0.3565, 0.6079], ["O", 0.6169, 0.1269, 0.9858], ["O", 0.1008, 0.8269, 0.6329], ["O", 0.2087, 0.5068, 0.8236], ["O", 0.6531, 0.4801, 0.6203], ["O", 0.2298, 0.2358, 0.4724], ["O", 0.4767, 0.3284, 0.7721], ["O", 0.2322, 0.707, 0.4735], ["O", 0.2041, 0.2203, 0.6615], ["O", 0.2197, 0.2457, 0.9061], ["Si", 0.4875, 0.6886, 0.5804], ["N", 0.9899, 0.6687, 0.6793], ["N", 0.2538, 0.4339, 0.9601], ["O", 0.811, 0.7469, 0.7371], ["O", 0.8696, 0.0933, 0.7694], ["Ti", 0.9589, 0.7065, 0.762], ["O", 0.9221, 0.5059, 0.606], ["O", 0.998, 0.7091, 0.5128], ["N", 0.1635, 0.1826, 0.9838], ["O", 0.0064, 0.6199, 0.894], ["O", 0.8731, 0.3767, 0.4408], ["Ti", 0.7588, 0.5802, 0.5878], ["O", 0.2407, 0.2004, 0.5499], ["O", 0.1446, 0.3686, 0.6], ["O", 0.6076, 0.0068, 0.8966], ["Ti", 0.5272, 0.0734, 0.8519], ["O", 0.7418, 0.6896, 0.4642], ["N", 0.0414, 0.8835, 0.8897], ["O", 0.121, 0.6317, 0.989], ["O", 0.3032, 0.1332, 0.7301], ["O", 0.0482, 0.1703, 0.7214], ["Ti", 0.3491, 0.2287, 0.7768], ["O", 0.4835, 0.2459, 0.5128], ["O", 0.9341, 0.2099, 0.6325], ["O", 0.6329, 0.6338, 0.9889], ["Ti", 0.7344, 0.8413, 0.5833], ["Si", 0.6009, 0.1658, 0.4966], ["Si", 0.8513, 0.0892, 0.6436], ["O", 0.3377, 0.8185, 0.6451], ["Si", 0.8268, 0.0711, 0.5483], ["O", 0.0566, 0.5551, 0.7563], ["N", 0.7329, 0.7189, 0.5407], ["O", 0.0282, 0.4122, 0.6809], ["Ti", 0.1391, 0.6148, 0.508], ["O", 0.4878, 0.9818, 0.6805], ["N", 0.5102, 0.7886, 0.9401], ["Ti", 0.0123, 0.8437, 0.6819], ["Ti", 0.999, 0.3632, 0.629], ["N", 0.1674, 0.6571, 0.5718], ["N", 0.8777, 0.8635, 0.4445], ["O", 0.51, 0.7282, 0.7057], ["O", 0.7598, 0.9426, 0.9618], ["O", 0.8178, 0.9296, 0.5315], ["O", 0.4682, 0.8835, 0.8463], ["N", 0.2414, 0.0351, 0.86], ["Ti", 0.4217, 0.7615, 0.8873], ["Si", 0.2221, 0.7871, 0.7507], ["O", 0.6998, 0.1369, 0.5342], ["O", 0.3789, 0.3789, 0.4405], ["Ti", 0.6526, 0.7206, 0.7524], ["Si", 0.6817, 0.2163, 0.7036], ["Ti", 0.1123, 0.0724, 0.5222], ["O", 0.9813, 0.3148, 0.7825], ["O", 0.6028, 0.8953, 0.7604], ["Ti", 0.6663, 0.8731, 0.9214], ["O", 0.166, 0.9368, 0.556], ["Si", 0.1876, 0.218, 0.7114], ["Si", 0.185, 0.9366, 0.8987], ["O", 0.4093, 0.2381, 0.9598], ["O", 0.684, 0.7015, 0.8079], ["Ti", 0.4895, 0.0034, 0.7355], ["O", 0.3839, 0.8772, 0.4446], ["O", 0.6505, 0.1333, 0.8229], ["N", 0.0753, 0.8292, 0.7395], ["N", 0.0712, 0.0128, 0.474], ["Ti", 0.8718, 0.6529, 0.9235], ["O", 0.4027, 0.8117, 0.5735], ["O", 0.4084, 0.6239, 0.8546], ["O", 0.5856, 0.3238, 0.6876], ["Ti", 0.2813, 0.2253, 0.6094], ["Ti", 0.3871, 0.6799, 0.6755], ["Ti", 0.4974, 0.4707, 0.7414], ["O", 0.9127, 0.9805, 0.6714], ["Si", 0.9279, 0.2158, 0.7485], ["Ti", 0.3228, 0.3056, 0.5148], ["O", 0.3664, 0.0788, 0.6104], ["Ti", 0.1071, 0.557, 0.6964], ["O", 0.5647, 0.5162, 0.4632], ["O", 0.4306, 0.5025, 0.6875], ["O", 0.7673, 0.9189, 0.8228], ["Ti", 0.2604, 0.5005, 0.5936], ["Ti", 0.1224, 0.4068, 0.7846], ["N", 0.6117, 0.1209, 0.7388], ["O", 0.6384, 0.5479, 0.7436], ["Si", 0.7888, 0.7767, 0.8358], ["O", 0.6015, 0.943, 0.5997], ["O", 0.5489, 0.0409, 0.4733], ["O", 0.7226, 0.1361, 0.6627], ["O", 0.1993, 0.5617, 0.647], ["O", 0.2376, 0.2576, 0.8212], ["O", 0.9574, 0.1341, 0.54], ["Ti", 0.3193, 0.9189, 0.8218], ["O", 0.429, 0.1996, 0.8683], ["Ti", 0.0721, 0.7462, 0.8626]]}, "definitions": "The barrier for holes is the channel's valence edge less the insulator's, and that for electrons is the insulator's conduction edge less the channel's. By our own rule, the glass's valence edge passes over one filled level for every 20 anions, which in oxides usually puts it 0.2 to 0.7 eV under the highest, and with nitrogen can put it further. Its conduction edge passes over up to as many empty levels that are spread over fewer than ten atoms.", "notes_on_the_results": {"why_null": "Most of this design's stacks have no gap, so charge can cross their interfaces and pin the line-up. The mean barriers are left null, as are those of each stack with no gap."}, "run_times": ["r²SCAN and HSE06 on the channel's crystal in our DFT code (8 atoms): 26 s on 16 vCPUs (Intel Xeon).", "melt, quench and vibrations of the glass with PET-MAD, 6 runs (113 atoms): 839 to 3,298 s each on 4 vCPUs (AMD EPYC, Intel Xeon).", "r²SCAN relaxation of the glass in our DFT code, 6 runs (113 atoms): 209 to 573 s each on 16 vCPUs (AMD EPYC).", "levels of the glass in our DFT code, once with HSE06 and twice with dielectric-dependent PBE0, 6 runs (113 atoms): 339 to 534 s each on 16 vCPUs (AMD EPYC, Intel Xeon).", "melt and quench of the insulator on the channel with PET-MAD, 10 runs (224 atoms): 439 to 985 s each on 16 vCPUs (AMD EPYC, Intel Xeon).", "r²SCAN relaxation of the stack in our DFT code, 10 runs (224 atoms): 109 to 257 s each on 16 vCPUs (AMD EPYC, Intel Xeon)."]}